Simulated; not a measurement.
{"formula": "Mn2Au3Zn", "space_group": "Cmmm", "property": "Mössbauer parameters", "of": {"nucleus": "197Au"}, "method": {"name": "r²SCAN", "program": "dft", "known_error": "Those of linear gold(I) were 11 to 38% too small, and those of square-planar gold(III) up to 1.9 mm/s off, most of all where the measured one is near zero. These runs use the DFT code's usual PAW data, as the ground state did."}, "notes": ["The hyperfine field rests on the calculated magnetic order, leaves out its orbital and dipolar parts, which can be as large, and isn't given as a value. It has hardly been tested at this nucleus, and may be several times off.", "Spin–orbit coupling is left out, which can move the gradients at and beside Au. In our tests it moved some heavy elements' by next to nothing, and Bi's in Bi₂Se₃ by over half.", "The gradients are those of the magnetic state, whose order, uneven filling of the orbitals or slight distortion can give a site a gradient or an asymmetry that the structure's symmetry forbids.", "The line was fitted to shifts from −1.47 to +2.45 mm/s, so one outside that range may be further off.", "The remaining notes are on the crystal's structure and ground state.", "A non-collinear magnetic order, of which none was calculated, may be lower.", "r²SCAN can give a metal moments that are too large, or that the real one lacks, and can choose the wrong order.", "r²SCAN's large moments on Mn made several metals' volumes over 5% too large in our tests."], "structure": {"cell": {"a": 4.574, "b": 13.73, "c": 6.193}, "sites": [["Mn", "2a", 0, 0, 0], ["Mn", "2d", 0, 0, 0.5], ["Mn", "4i", 0, 0.3349, 0], ["Au", "4l", 0, 0.5, 0.2517], ["Au", "8n", 0, 0.1696, 0.2546], ["Zn", "4j", 0, 0.3374, 0.5]], "relaxed_in": "r²SCAN", "starting_structure": "a calculated one from the Alexandria database"}, "values": {"sites": {"Au1": {"isomer_shift_mm_per_s": null, "quadrupole_splitting_mm_per_s": -0.67, "Vzz_1e21_V_per_m2": -6.22, "asymmetry": 0.34, "Vzz_axis": "along c", "contact_hyperfine_field_T": null}, "Au2": {"isomer_shift_mm_per_s": null, "quadrupole_splitting_mm_per_s": -0.45, "Vzz_1e21_V_per_m2": -4.25, "asymmetry": 0.15, "Vzz_axis": "at 58° to its shortest bond (to Zn)", "contact_hyperfine_field_T": null}}}, "ground_state": {"method": "r²SCAN", "program": "dft", "energy_above_hull_meV_per_atom": 6, "magnetic_order": "ferrimagnetic"}, "notes_on_the_results": {"notes": ["The parameters are for atoms at rest. Velocities are for the γ ray of 77.3 keV. The splitting has the sign of eQVzz, for the ground level's tabulated quadrupole moment Q of +547 mb (Stone, IAEA, INDC(NDS)-0833, 2021). A site's number counts its element's sites in the structure's order.", "At Au1 the isomer shift comes out as +3.61 mm/s.", "At Au1 the calculation gives a contact hyperfine field of −88.4 T, counted as positive along the crystal's net spin moment.", "At Au2 the isomer shift comes out as +3.12 mm/s.", "At Au2 the calculation gives a contact hyperfine field of −105.1 T, counted as positive along the crystal's net spin moment.", "By Löwdin's projections in the DFT code, Au1's d orbitals hold 9.72 electrons, and dxy + dx²−y² − (dxz + dyz)/2 − dz² is 0.00, with z along the axis of Vzz; Au2's d orbitals hold 9.74 electrons, and dxy + dx²−y² − (dxz + dyz)/2 − dz² is +0.01, with z along the axis of Vzz. These counts move charge from anions to cations, so they compare only between sites with like neighbours, and to about 0.03 electron. A positive imbalance makes Vzz more positive, but uneven p orbitals, which aren't counted, often outweigh it.", "The isomer shift is against a source in Pt, from the density at the nucleus by a straight line that is fitted to the measured shifts of 12 sites. It misses those by nearly a fifth of their range, so the shift isn't given as a value.", "The remaining notes are on the crystal's structure and ground state.", "The crystal's relaxation began in space group P2/m with 12 atoms in the primitive cell, and ended within 0.03 Å of the higher symmetry of space group Cmmm."]}, "run_times": {"this_property": ["r²SCAN single point with electric field gradients (12 atoms, 980 k-points, spin-polarised): 86 s on 16 vCPUs (Intel Xeon).", "r²SCAN single point with electric field gradients on a coarser k-mesh as a check (12 atoms, 432 k-points, spin-polarised): 60 s on 16 vCPUs (Intel Xeon).", "r²SCAN single point (12 atoms, 432 k-points, spin-polarised): 50 s on 16 vCPUs (AMD EPYC).", "Together these used 52 vCPU-minutes."]}}